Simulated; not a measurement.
{"formula": "Ca2MgMn2O8·2H2O", "space_group": "P-1", "property": "band gap", "method": {"name": "HSE06, without phonons or spin–orbit coupling", "program": "dft", "known_error": "In our tests on 44 magnetic insulators of 3d metals, HSE06 missed the measured gap, mostly an edge of absorption, by 0.7 eV on average, and was usually too wide."}, "notes": ["Excitations within a partly filled d shell can absorb light far below this gap.", "Coordinates of k are in the reciprocal axes of the conventional cell.", "The remaining notes are on the crystal's structure and ground state.", "r²SCAN+U can choose the wrong magnetic order, or give one to a crystal that really has none."], "values": {"band_gap_eV": 3.64, "gap_type": "indirect", "valence_top_at": "zone-boundary point k = (0, 0.5, 0)", "conduction_bottom_at": "zone-boundary point k = (0.5, −0.5, 0)", "least_direct_gap_eV": 3.76, "least_direct_gap_at": "zone-boundary point k = (0, 0.5, 0)", "sizes_of_the_largest_moments_within_atomic_spheres_μB": {"Mn": 1.56}}, "structure": {"cell": {"a": 5.559, "b": 5.811, "c": 6.965, "alpha": 108.03, "beta": 97.69, "gamma": 108.49}, "sites": [["Ca", "2i", 0.3466, 0.6946, 0.2245], ["Mg", "1a", 0, 0, 0], ["Mn", "2i", 0.329, 0.6665, 0.7534], ["O", "2i", 0.0813, 0.6604, 0.8756], ["O", "2i", 0.0753, 0.9526, 0.2747], ["O", "2i", 0.284, 0.3524, 0.6159], ["O", "2i", 0.3605, 0.8452, 0.6077], ["O", "2i", 0.3949, 0.2483, 0.0546], ["H", "2i", 0.0739, 0.1615, 0.689], ["H", "2i", 0.1569, 0.1202, 0.3995]], "relaxed_in": "r²SCAN+U (U = 1.7 eV on Mn)", "starting_structure": "a calculated one from the Open Quantum Materials Database"}, "ground_state": {"method": "r²SCAN+U", "program": "dft", "energy_above_hull_meV_per_atom": 70, "band_gap_eV": 2.25, "magnetic_order": "antiferromagnetic"}, "run_times": {"this_property": ["HSE06 single point with band energies (19 atoms, 48 k-points, bands at 8 k-points, spin-polarised): 2.0 min on 16 vCPUs (Intel Xeon)."]}}